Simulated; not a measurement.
{"property": "how strain changes a hop's barrier", "host": "fcc Al", "formula": "Al", "defect": "Sn on a site of Al paired with a vacancy of Al", "symbol": "Sn_Al–v_Al", "method": "Plane-wave PAW DFT, in a supercell of 108 sites with 6×6×6 k-points, Methfessel–Paxton smearing of 0.2 eV and the defect's own symmetry, at 0 K and without vibrations, dispersion or spin–orbit coupling. The starts are the lowest form and the highest saddle of the lowest path for long-range travel that a search with elastic bands had found in r²SCAN, without strain and with an older build. That path keeps the vacancy within 4.0 Å of the guest. PBEsol relaxed the atoms to 0.005 eV/Å without strain, and to 0.01 at each strain of the series. The saddle, to twice those forces, came from a minimum-mode search on 2×2×2 k-points that tested its curvature and order once but not its ends, and was mostly followed by relaxations across that mode and our own Newton steps along it. r²SCAN and RPBE each moved the atoms again, without strain. Each method has its own lattice and elastic constants, and its cutoff's middle is 390 eV in PBEsol, 450 eV in r²SCAN and 390 eV in RPBE. Each relaxed cell was searched for lower electronic states of that symmetry. A strained one starts from the unstrained structure and magnetic order, so another form may come lower under strain. Dipoles come from the stress less the perfect supercell's, averaged over the defect's own symmetry.", "known_error": "This kind missed its check against measurements. The main methods missed five measured migration volumes, all small and four of them in metals, by 93% of their mean size on average, and one in its sign. PBEsol came within 15% on average of ten activation volumes of diffusion in Cu, Ag, Au and Al, but those are mostly the vacancy's formation. Five interstitials' anisotropies at rest in bcc metals came within 4% on average, though four were measured only as one range. No compound or saddle's anisotropy was checked. The k-mesh suits the barrier and the migration volume, in which its error mostly cancels, but is coarse for each state's own relaxation volume and dipole. ", "definitions": "Strain and stress are positive in tension. The conventional cell's a lies along x and its b in the plane of x and y, and tensors are listed as xx, yy, zz, yz, xz and xy. The elastic dipole is minus the formation energy's slope in the strain, with the atoms' chemical potentials fixed. The relaxation volume is that energy's slope in the pressure, where 1 Å³ is 6.24 meV/GPa. It's the crystal's change of volume at a fixed number of sites. An atom's listed neighbours are only its nearest, and may leave out bonds that are over about a tenth longer. So these volumes and the series leave out the new site that a vacancy's atom may take elsewhere, which its formation volume and enthalpy would include. The barrier is the saddle's energy over the lowest form's, which needn't lie beside it, and leaves out the defect's formation. The migration dipole is the saddle's less the mean over the lowest form's orientations, and a positive migration volume means that pressure raises the barrier. Under biaxial strain the crystal is a film on the named plane with a free face, and under uniaxial stress a bar along the named direction with free sides, both by linear elasticity. Slopes are for the printed orientation under each equivalent plane or direction. The series takes at each sign the one that lowers the energy most, as if the defect could turn, and does so for the form and the saddle separately, so it gives the easiest copy of this hop, which needn't be enough for long-range travel. The barrier's slopes hold only while a strain splits the lowest form's orientations by less than kT.", "notes": [], "host_crystal": {"space_group": "Fm-3m", "a_b_c_Å": {"PBEsol": [4.015, 4.015, 4.015], "r²SCAN": [3.994, 3.994, 3.994], "RPBE": [4.065, 4.065, 4.065]}, "volume_per_atom_Å3": {"PBEsol": 16.18, "r²SCAN": 15.93, "RPBE": 16.8}, "bulk_modulus_GPa": {"PBEsol": 82, "r²SCAN": 92, "RPBE": 76}, "elastic_constants_in_PBEsol_GPa": {"C11": 118, "C12": 64, "C44": 36}}, "lowest_form": {"structure_in_PBEsol": {"point_group_within_0.04_Å": "mm2", "in_words": "One Sn has 11 Al at 2.83 to 3.08 Å, and lies 0.24 Å from a site of Al, which in the perfect crystal has 12 neighbours at a mean 2.84 Å. A site of Al, which in the perfect crystal has 12 neighbours at a mean 2.84 Å, is empty, with 1 Sn at 2.59 Å and 11 Al at 2.78 to 2.89 Å from its middle.", "nearest_atoms_Å": ["Sn -0.92 -0.92 0.00", "Al -1.06 2.88 0.00", "Al 2.88 -1.06 0.00", "Al 2.89 2.89 0.00", "Al 0.92 2.89 1.98", "Al 2.89 0.92 1.98", "Al 0.92 2.89 -1.98", "Al 2.89 0.92 -1.98", "Al 0.99 -1.09 2.09", "Al -1.09 0.99 2.09", "Al 0.99 -1.09 -2.09", "Al -1.09 0.99 -2.09", "Al -3.16 0.98 0.00", "Al 0.98 -3.16 0.00", "Al -3.12 -1.08 2.04", "Al -1.08 -3.12 2.04", "Al -3.12 -1.08 -2.04", "Al -1.08 -3.12 -2.04", "Al -3.10 -3.10 0.00"]}, "Bader_charges_and_volumes_in_PBEsol": "Sn -0.91 e and 27.0 Å³", "elastic_dipole_eV": {"PBEsol": [2.2, 2.2, 3.3, 0.0, 0.0, -1.0], "r²SCAN": [3.1, 3.1, 4.2, 0.0, 0.0, -1.2], "RPBE": [2.7, 2.7, 3.7, 0.0, 0.0, -1.1]}, "relaxation_volume_Å3": {"PBEsol": 5.0, "r²SCAN": 6.0, "RPBE": 6.4}}, "saddle": {"structure_in_PBEsol": {"point_group_within_0.04_Å": "m", "in_words": "One Sn has 12 Al at 2.85 to 3.06 Å, and lies 0.17 Å from a site of Al, which in the perfect crystal has 12 neighbours at a mean 2.84 Å. One Al lies between the sites, with 4 Al at 2.59 to 2.65 Å. A site of Al, which in the perfect crystal has 12 neighbours at a mean 2.84 Å, is empty, with 1 Sn at 2.67 Å and 10 Al at 2.76 to 3.00 Å from its middle. A site of Al, which in the perfect crystal has 12 neighbours at a mean 2.84 Å, is empty, with 11 Al at 2.73 to 2.98 Å from its middle.", "nearest_atoms_Å": ["Sn -2.17 -0.69 0.00", "Al 0.71 0.33 0.00", "Al 1.79 1.22 2.18", "Al 1.79 1.22 -2.18", "Al -0.22 -0.86 2.18", "Al -0.22 -0.86 -2.18", "Al 3.65 1.13 0.00", "Al -0.16 -2.79 0.00", "Al 1.70 3.12 0.00", "Al -2.25 3.13 0.00", "Al 3.70 -2.79 0.00", "Al -0.27 3.14 1.98", "Al -0.27 3.14 -1.98", "Al 3.71 -0.83 1.99", "Al 3.71 -0.83 -1.99", "Al 1.75 -2.81 2.00", "Al 1.75 -2.81 -2.00", "Al -2.27 1.25 2.08", "Al -2.27 1.25 -2.08", "Al -4.35 1.24 0.00"]}, "Bader_charges_and_volumes_in_PBEsol": "Sn -0.88 e and 25.7 Å³; Al -0.14 e and 20.0 Å³", "elastic_dipole_eV": {"PBEsol": [3.6, 2.4, 7.5, 0.0, 0.0, -0.6], "r²SCAN": [4.8, 3.5, 9.3, 0.0, 0.0, -1.1], "RPBE": [4.2, 3.0, 7.6, 0.0, 0.0, -0.7]}, "relaxation_volume_Å3": {"PBEsol": 8.8, "r²SCAN": 10.3, "RPBE": 10.5}}, "hop": {"largest_moves_between_its_ends": "Al by (-1.9, 2.0, 0.0) Å", "barrier_eV": {"PBEsol": 0.71, "r²SCAN": 0.89, "RPBE": 0.69}, "migration_dipole_eV": {"PBEsol": [1.0, -0.1, 4.9, 0.0, 0.0, -0.6], "r²SCAN": [1.4, 0.1, 5.9, 0.0, 0.0, -1.1], "RPBE": [1.1, 0.0, 4.6, 0.0, 0.0, -0.7]}, "migration_volume_Å3": {"PBEsol": 3.8, "r²SCAN": 4.3, "RPBE": 4.0}, "slopes_of_the_barrier": {"meV_per_%_of_biaxial_strain": {"(1 1 1), (1 1 -1)": {"PBEsol": -29, "r²SCAN": -42, "RPBE": -29}, "(1 -1 -1), (1 -1 1)": {"PBEsol": -15, "r²SCAN": -16, "RPBE": -12}}, "meV_per_%_of_strain_under_uniaxial_stress": {"[1 0 0]": {"PBEsol": 6, "r²SCAN": 6, "RPBE": 5}, "[0 1 0]": {"PBEsol": 22, "r²SCAN": 23, "RPBE": 21}, "[0 0 1]": {"PBEsol": -46, "r²SCAN": -54, "RPBE": -42}}}, "classical_rates_with_an_assumed_prefactor_of_1e13_per_s": {"at_400_°C": {"log10_of_hops_per_s": {"PBEsol": 7.7, "r²SCAN": 6.4, "RPBE": 7.8}, "factor_at_1_GPa_of_pressure": {"PBEsol": 0.66, "r²SCAN": 0.63, "RPBE": 0.65}, "range_of_the_methods_in_decades": 1.5}}}, "agreement_of_the_methods": "Each of the defect's volumes and slopes has 3 methods. Of the 7 that aren't close to zero, they agree on every sign, and their range is a median 22% of the largest size.", "series_in_PBEsol": {"hydrostatic_pressure": {"volume_change_%": [-1.5, 0.0, 1.5], "pressure_GPa": [1.28, 0.0, -1.19], "lowest_form": {"mean_distance_from_Sn_to_its_11_nearest_Al_Å": [2.924, 2.938, 2.953], "mean_distance_from_an_empty_site_of_Al_to_its_neighbours_Å": [2.795, 2.809, 2.823]}, "saddle": {"mean_distance_from_Sn_to_its_12_nearest_Al_Å": [2.935, 2.951, 2.966], "mean_distance_from_an_empty_site_of_Al_to_its_neighbours_less_any_that_has_left_its_site_Å": [2.841, 2.857, 2.871]}, "barrier_eV": [0.743, 0.713, 0.685]}, "biaxial_strain_on_(1 1 1)_unless_another_is_named": {"strain_%": [-2.0, -1.0, 0.0, 1.0, 2.0], "stress_GPa": [-3.16, -1.48, 0.0, 1.28, 2.36], "volume_change_per_unit_strain": 1.12, "lowest_form": {"plane": ["(1 -1 -1)", "(1 -1 -1)", null, "(1 1 1)", "(1 1 1)"], "mean_distance_from_Sn_to_its_11_nearest_Al_Å": [2.922, 2.929, 2.938, 2.954, 2.97], "mean_distance_from_an_empty_site_of_Al_to_its_neighbours_Å": [2.788, 2.798, 2.809, 2.822, 2.836]}, "saddle": {"plane": ["(1 -1 -1)", "(1 -1 -1)", null, "(1 1 1)", "(1 1 1)"], "mean_distance_from_Sn_to_its_12_nearest_Al_Å": [2.931, 2.94, 2.951, 2.964, 2.978], "mean_distance_from_an_empty_site_of_Al_to_its_neighbours_less_any_that_has_left_its_site_Å": [2.833, 2.845, 2.857, 2.867, 2.878]}, "barrier_eV": [0.758, 0.738, 0.713, 0.698, 0.683]}, "uniaxial_stress_along_[1 0 0]_unless_another_is_named": {"strain_%": [-1.0, 0.0, 1.0], "stress_GPa": [-0.74, 0.0, 0.73], "volume_change_per_unit_strain": 0.3, "lowest_form": {"direction": ["[1 0 0]", null, "[0 0 1]"], "mean_distance_from_Sn_to_its_11_nearest_Al_Å": [2.936, 2.938, 2.944], "mean_distance_from_an_empty_site_of_Al_to_its_neighbours_Å": [2.805, 2.809, 2.811]}, "saddle": {"direction": ["[0 1 0]", null, "[0 0 1]"], "mean_distance_from_Sn_to_its_12_nearest_Al_Å": [2.949, 2.951, 2.954], "mean_distance_from_an_empty_site_of_Al_to_its_neighbours_less_any_that_has_left_its_site_Å": [2.853, 2.857, 2.86]}, "barrier_eV": [0.694, 0.713, 0.677]}}, "run_times": ["PBEsol relaxation and search for lower states of the perfect supercell, in the DFT code (108 atoms): 37 s on 16 vCPUs (AMD EPYC).", "PBEsol relaxation and search for lower states, in the DFT code (107 atoms): 530 s on 16 vCPUs (Intel Xeon).", "PBEsol relaxations and searches for lower states under strain of the perfect supercell, in the DFT code, 6 runs (108 atoms): 57 to 175 s each on 16 vCPUs (AMD EPYC).", "PBEsol relaxations and searches for lower states under strain, in the DFT code (107 atoms): 374 s on 16 vCPUs (AMD EPYC).", "PBEsol relaxations and searches for lower states under strain, in the DFT code, in which at least one calculation stopped for want of memory, 2 runs (107 atoms): 246 to 253 s each on 16 vCPUs (AMD EPYC, Intel Xeon).", "PBEsol relaxations and searches for lower states under strain, in the DFT code, 2 runs (107 atoms): 644 to 1,904 s each on 32 vCPUs (AMD EPYC 9755).", "PBEsol saddle search, in the DFT code (107 atoms): 97 s on 16 vCPUs (AMD EPYC).", "PBEsol saddle search and search for lower states, in the DFT code, in which at least one calculation stopped for want of memory (107 atoms): 231 s on 16 vCPUs (AMD EPYC).", "PBEsol saddle search and search for lower states, in the DFT code (107 atoms): 406 s on 32 vCPUs (AMD EPYC 9755).", "PBEsol saddle searches and searches for lower states under strain, in the DFT code, in which at least one calculation stopped for want of memory, 3 runs (107 atoms): 218 to 381 s each on 16 vCPUs (Intel Xeon).", "PBEsol saddle searches and searches for lower states under strain, in the DFT code, 3 runs (107 atoms): 639 to 4,079 s each on 32 vCPUs (AMD EPYC 9755, Intel Xeon).", "PBEsol saddle searches and searches for lower states under strain, in the DFT code, in which at least one calculation stopped for want of memory (107 atoms): 380 s on 32 vCPUs (Intel Xeon).", "r²SCAN relaxation and search for lower states of the perfect supercell, in the DFT code (108 atoms): 38 s on 16 vCPUs (AMD EPYC).", "r²SCAN relaxation and search for lower states, in the DFT code (107 atoms): 1,031 s on 16 vCPUs (Intel Xeon).", "r²SCAN saddle search and search for lower states, in the DFT code, in which at least one calculation stopped for want of memory (107 atoms): 474 s on 16 vCPUs (Intel Xeon).", "r²SCAN saddle search and search for lower states, in the DFT code (107 atoms): 341 s on 32 vCPUs (AMD EPYC).", "RPBE relaxation and search for lower states of the perfect supercell, in the DFT code (108 atoms): 37 s on 16 vCPUs (AMD EPYC).", "RPBE relaxation and search for lower states, in the DFT code (107 atoms): 253 s on 16 vCPUs (AMD EPYC).", "RPBE saddle search and search for lower states, in the DFT code, in which at least one calculation stopped for want of memory (107 atoms): 183 s on 16 vCPUs (AMD EPYC).", "RPBE saddle search and search for lower states, in the DFT code (107 atoms): 185 s on 32 vCPUs (AMD EPYC)."]}